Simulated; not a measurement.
{"film": "amorphous In–Ga oxide (In:Ga = 2:1)", "defect": "an oxygen vacancy", "method": "Plane-wave PAW DFT in VASP 6.6.1, with the potentials In_d, Ga_d_GW, Zn, O and H, at 450 eV, in a periodic amorphous cell of about 72 metal atoms, made self-consistent at the one k-point (¼, ¼, ¼). Each run begins with a rough one in PBEsol, which in a charged cell gives a BRMIX warning, as it starts from neutral atoms. Every run is a single point at a structure that r²SCAN relaxed in our DFT code, in a cell that a learned potential had quenched. A defect's structure is a minimum from a search about one site. It needn't be the lowest there, nor its charge the stable one. The cell has one defect for about 100 O, and a uniform background cancels any charge. Its O are matched to the perfect film's by the least movement, which also names any vacant site, and a distance from the defect is from the nearest of that site and its H. r²SCAN and LAK are meta-GGAs, and HSE06 is a screened hybrid. A quadrupole coupling, as NMR sees it, is C_Q = eQV_zz/h, where V_zz is the largest principal value in size of the electric field gradient at the nucleus, with the atoms at rest and no spin. η is that tensor's asymmetry, from 0 to 1, and near 1 the sign of C_Q means little. Q is 2.85783 for ²H, −25.58 for ¹⁷O, 772 for ¹¹⁵In, 107 for ⁷¹Ga and 122 for ⁶⁷Zn, in mb (Pyykkö, Mol. Phys. 116, 1328, 2018), the last good to 8%. The cores are frozen, so their polarisation is left out. The atoms described are any H, any hydroxyl's O, the nearest metal to any H on metal and, where electrons are trapped, the nearby metal or pair of metals whose spheres gain most s electrons in r²SCAN. Beside an H, those must also match the metals that hold the electrons in our DFT code. If that leaves no O or no metal, the most changed one is added, which is that within 4 Å whose 1s level the defect moves most, up or down. In, Ga and Zn count as bonded to O within 2.65, 2.35 and 2.5 Å, and to H within 2.45, 2.2 and 2.25, and H to O within 1.3.", "film's_making": "The film is modelled by 8 cubic, periodic and stoichiometric cells of 180 atoms, with no surface and no hydrogen of their own. A learned potential cooled each from a melt, at 10 K/ps from 1,900 to 700 K, at no pressure. r²SCAN relaxed the cells to zero pressure, though a cube keeps a shear stress of about 1 GPa, and aged them: it put a vacancy (neutral, and +2) or a proton at each O, or a hydride beside each metal atom, relaxed, undid that and relaxed again, and kept any form that was over 0.04 eV lower with no O–O or metal–metal bond. A wider search can still find lower ones. A sputtered or ALD film isn't made so, and its structure may differ.", "known_errors": "Against PySCF's r²SCAN with all electrons in 11 small molecules, the gradients at In, Ga and Zn were on average 10 to 12% too small with the usual potentials, and 2 to 4% with semicore ones, which free the next s and p shells. With either they were about 4% too small at O, and 3% too large at H. In four cells of amorphous InGaZnO₄, semicore potentials raised In's by 10%, Ga's by 9% and Zn's by 4%. No value here is corrected for that. In five defects' cells with the usual potentials, a cutoff of 600 eV or four k-points moved an element's in r²SCAN by under 1% on average. No larger cell was tried, and no second code has repeated a film.", "lab_check": "Against seven measured couplings of Zn, Ga and O in crystalline oxides and hydroxides, r²SCAN's median miss was 20%, which misses our bar of 15%, LAK's 20% and HSE06's 18%. r²SCAN's were 20 to 26% too small at three Ga, 43% at the one Zn, and up to 17% too large at three O. With semicore potentials, which we tried afterwards, its median miss was 18%. We found none at In or H, or in a film.", "series": "Quadrupole couplings: oxygen vacancies in amorphous In–Ga oxide (In:Ga = 2:1)", "cell": {"name": "cell 3, site 81", "atoms_with_no_defect": "In48 Ga24 O108", "side_Å": 13.19, "film's_density_g/cm³": 6.44}, "charge": "+2", "metals_about_the_vacant_site_in_the_perfect_film": "Ga3", "atoms_within_4_Å_of_the_defect_or_described_below,_by_their_numbers_in_this_cell,_xyz_in_Å": "the vacant site: 0.00 0.00 0.00; O 73: -1.52 -0.65 0.97; Ga 58: -0.07 -0.48 2.10; O 86: 1.73 -0.43 1.78; Ga 71: -2.34 -0.71 -0.63; Ga 64: 1.84 0.91 -1.62; O 94: -1.99 0.92 -1.46; O 175: 0.40 2.11 -1.76; O 143: 0.05 -0.68 -2.72; Ga 70: 0.12 -2.21 -1.73; O 72: 2.38 -0.91 -1.46; Ga 65: -1.10 2.74 -0.90; O 137: 0.82 -2.98 -0.22; O 177: -1.16 2.75 0.96; O 154: -1.68 -2.37 -1.21; In 19: 2.58 -2.02 0.44; O 88: 2.93 1.73 -0.40; O 178: -0.41 0.91 3.31; O 95: -0.55 -2.02 2.93; In 26: -1.68 0.31 -3.50", "about_this_form": ["This form is a minimum in r²SCAN, but not in HSE06. Relaxing it in HSE06 in our DFT code led to another structure, with a move of 0.6 Å and a formation energy about 0.3 eV lower. All values here, HSE06's included, are at r²SCAN's structure.", "A wider search in r²SCAN has since found a lower form at this site and charge."], "nuclei": [{"nucleus": "¹⁷O of atom 73", "is": "the most changed O within 4 Å", "neighbours_(and_how_many_O_each_metal_has)": "Ga at 1.80 Å (4 O), Ga at 1.85 Å (4 O), In at 2.24 Å (6 O)", "from_the_defect_Å": 1.92, "in_the_perfect_film": "Ga at 1.80 Å (4 O), In at 2.07 Å (5 O), In at 2.32 Å (5 O)", "moved_from_there_Å": 1.88, "in_the_perfect_film_in_r²SCAN": {"C_Q_MHz": 4.54, "η": 0.2}, "C_Q_MHz": {"r²SCAN": -6.2, "LAK": -5.9, "HSE06": -6.34}, "η": {"r²SCAN": 0.86, "LAK": 0.84, "HSE06": 0.88}}, {"nucleus": "⁷¹Ga of atom 71", "is": "the most changed metal within 4 Å", "neighbours": "O at 1.80, 1.86, 1.88 and 1.89 Å; nearest metal In at 2.98 Å", "from_the_defect_Å": 2.52, "in_the_perfect_film": "O at 1.80, 1.85, 1.88 and 1.88 Å; nearest metal Ga at 2.84 Å", "moved_from_there_Å": 0.67, "in_the_perfect_film_in_r²SCAN": {"C_Q_MHz": 22.2, "η": 0.65}, "C_Q_MHz": {"r²SCAN": 22.9, "LAK": 22.9, "HSE06": 23.6}, "η": {"r²SCAN": 0.65, "LAK": 0.65, "HSE06": 0.66}}], "other_atoms_within_4_Å": {"columns": "the atom (and its neighbours), its distance from the defect in Å, C_Q in MHz in the perfect film in r²SCAN, the same here in r²SCAN, LAK and HSE06, and η here in r²SCAN", "rows": ["Ga 58 (4 O) 2.15 17.8 -15.1 -15.1 -15.9 0.57", "O 86 (InGa2, was In2Ga2) 2.52 3.41 5.20 4.83 5.37 0.44", "Ga 64 (4 O, was 6 O) 2.61 -13.0 25.8 25.9 26.7 0.19", "O 94 (In2Ga2) 2.64 -2.46 2.88 2.77 2.90 0.74", "O 175 (InGa2) 2.78 5.77 6.27 6.03 6.44 0.71", "O 143 (In2Ga, was In2Ga2) 2.80 -2.31 3.85 3.57 4.09 0.84", "Ga 70 (4 O, was 5 O) 2.81 25.8 33.5 33.6 34.6 0.83", "O 72 (In3Ga, was In3Ga2) 2.93 -2.47 2.30 2.25 2.35 0.79", "Ga 65 (5 O) 3.08 -26.7 -22.2 -22.4 -23.0 0.90", "O 137 (In2Ga) 3.09 5.25 5.43 5.09 5.67 0.07", "O 177 (In2Ga) 3.13 3.57 3.46 3.23 3.56 0.49", "O 154 (InGa2) 3.15 4.54 4.39 4.18 4.52 0.48", "In 19 (6 O) 3.30 257 155 155 -164 1.00", "O 88 (In2Ga) 3.43 5.30 4.89 4.41 5.20 0.27", "O 178 (Ga3) 3.45 6.92 6.67 6.25 6.88 0.01", "O 95 (In2Ga) 3.60 6.18 4.98 4.55 5.24 0.59", "In 26 (6 O) 3.90 145 -185 -183 -194 0.95"]}, "run_times": ["r²SCAN ground state, with core levels and field gradients, in VASP, 2 runs (179 to 180 atoms): 765 to 1,109 s each on 16 vCPUs (AMD EPYC).", "LAK ground state, with core levels and field gradients, in VASP (179 atoms): 732 s on 16 vCPUs (Intel Xeon).", "HSE06 ground state, with core levels and field gradients, in VASP (179 atoms): 2,556 s on 16 vCPUs (Intel Xeon)."]}